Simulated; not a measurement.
{"formula": "TaNbIr2Ge2", "space_group": "Pm", "property": "electric field gradients and quadrupole couplings", "method": {"name": "r²SCAN", "program": "dft", "known_error": "These runs use's own PAW data, which differ from the ground state's."}, "notes": ["The gradients are for atoms at rest. Vzz is the tensor's principal value of largest size. A coupling is the size of eQVzz/h, for the isotope's tabulated quadrupole moment Q (Stone, IAEA, INDC(NDS)-0833, 2021). A site's number counts its element's sites in the structure's order.", "Spin–orbit coupling is left out, which can move the gradients at and beside Ta and Ir. In our tests it moved some heavy elements' by next to nothing, and Bi's in Bi₂Se₃ by over half.", "The remaining notes are on the crystal's structure and ground state.", "In an intermetallic compound, boride, carbide or silicide of a transition metal, the gap in r²SCAN can be too wide as well as too narrow."], "caution": "Some of these results are doubtful; see the notes after them.", "structure": {"cell": {"a": 8.464, "b": 4.232, "c": 12.697, "beta": 109.47}, "sites": [["Ta", "1a", 0, 0, 0], ["Ta", "1a", 0.2501, 0, 0.5], ["Ta", "1a", 0.5001, 0, 0], ["Ta", "1b", 0.125, 0.5, 0.75], ["Nb", "1a", 0.75, 0, 0.5], ["Nb", "1b", 0.3751, 0.5, 0.25], ["Nb", "1b", 0.6251, 0.5, 0.75], ["Nb", "1b", 0.8751, 0.5, 0.25], ["Ir", "1a", 0.1876, 0, 0.8751], ["Ir", "1a", 0.4371, 0, 0.3751], ["Ir", "1a", 0.6878, 0, 0.8754], ["Ir", "1a", 0.9382, 0, 0.3753], ["Ir", "1b", 0.0623, 0.5, 0.1246], ["Ir", "1b", 0.312, 0.5, 0.6249], ["Ir", "1b", 0.5623, 0.5, 0.1244], ["Ir", "1b", 0.8132, 0.5, 0.6252], ["Ge", "1a", 0.1251, 0, 0.2501], ["Ge", "1a", 0.3749, 0, 0.75], ["Ge", "1a", 0.625, 0, 0.2498], ["Ge", "1a", 0.8753, 0, 0.75], ["Ge", "1b", 0.0004, 0.5, 0.5002], ["Ge", "1b", 0.25, 0.5, 0], ["Ge", "1b", 0.4997, 0.5, 0.4999], ["Ge", "1b", 0.7501, 0.5, 0]], "relaxed_in": "r²SCAN", "starting_structure": "a calculated one from the Open Quantum Materials Database"}, "values": {"sites": {"Ta1": {"Vzz_1e21_V_per_m2": 0.22, "asymmetry": 0.07, "isotope": "181Ta", "quadrupole_coupling_size_MHz": 17.2, "highest_NQR_line_MHz": 3.68}, "Ta2": {"Vzz_1e21_V_per_m2": 0.27, "asymmetry": 0.33, "isotope": "181Ta", "quadrupole_coupling_size_MHz": 21.0, "highest_NQR_line_MHz": 4.45}, "Ta3": {"Vzz_1e21_V_per_m2": 0.128, "asymmetry": 0.52, "isotope": "181Ta", "quadrupole_coupling_size_MHz": 9.85, "highest_NQR_line_MHz": 2.05}, "Ta4": {"Vzz_1e21_V_per_m2": 0.168, "asymmetry": 0.05, "isotope": "181Ta", "quadrupole_coupling_size_MHz": 12.8, "highest_NQR_line_MHz": 2.75}, "Nb1": {"Vzz_1e21_V_per_m2": -0.129, "asymmetry": 0.15, "isotope": "93Nb", "quadrupole_coupling_size_MHz": 0.996, "highest_NQR_line_MHz": 0.166}, "Nb2": {"Vzz_1e21_V_per_m2": -0.113, "asymmetry": 0.64, "isotope": "93Nb", "quadrupole_coupling_size_MHz": 0.875, "highest_NQR_line_MHz": 0.141}, "Nb3": {"Vzz_1e21_V_per_m2": 0.097, "asymmetry": 0.88, "isotope": "93Nb", "quadrupole_coupling_size_MHz": 0.747, "highest_NQR_line_MHz": 0.116}, "Nb4": {"Vzz_1e21_V_per_m2": -0.086, "asymmetry": 0.73, "isotope": "93Nb", "quadrupole_coupling_size_MHz": 0.667, "highest_NQR_line_MHz": 0.106}, "Ir1": {"Vzz_1e21_V_per_m2": 0.16, "asymmetry": 0.23, "Vzz_axis": "along a", "isotope": "191Ir", "quadrupole_coupling_size_MHz": 3.16, "highest_NQR_line_MHz": 1.59}, "Ir2": {"Vzz_1e21_V_per_m2": -1.79, "asymmetry": 0.05, "Vzz_axis": "along its bonds to Ge and Ta", "isotope": "191Ir", "quadrupole_coupling_size_MHz": 35.3, "highest_NQR_line_MHz": 17.7}, "Ir3": {"Vzz_1e21_V_per_m2": 1.96, "asymmetry": 0.82, "Vzz_axis": "along b", "isotope": "191Ir", "quadrupole_coupling_size_MHz": 38.7, "highest_NQR_line_MHz": 21.4}, "Ir4": {"Vzz_1e21_V_per_m2": -1.74, "asymmetry": 0.18, "Vzz_axis": "along its bonds to Ge and Ta", "isotope": "191Ir", "quadrupole_coupling_size_MHz": 34.3, "highest_NQR_line_MHz": 17.3}, "Ir5": {"Vzz_1e21_V_per_m2": -1.82, "asymmetry": 0.94, "Vzz_axis": "along b", "isotope": "191Ir", "quadrupole_coupling_size_MHz": 35.9, "highest_NQR_line_MHz": 20.4}, "Ir6": {"Vzz_1e21_V_per_m2": 1.91, "asymmetry": 0.06, "Vzz_axis": "along its bonds to Ge and Nb", "isotope": "191Ir", "quadrupole_coupling_size_MHz": 37.6, "highest_NQR_line_MHz": 18.8}, "Ir7": {"Vzz_1e21_V_per_m2": 1.78, "asymmetry": 0.94, "Vzz_axis": "along a", "isotope": "191Ir", "quadrupole_coupling_size_MHz": 35.2, "highest_NQR_line_MHz": 20.0}, "Ir8": {"Vzz_1e21_V_per_m2": -1.81, "asymmetry": 0.1, "Vzz_axis": "along its bonds to Ge and Ta", "isotope": "191Ir", "quadrupole_coupling_size_MHz": 35.7, "highest_NQR_line_MHz": 17.9}, "Ge1": {"Vzz_1e21_V_per_m2": 0.78, "asymmetry": 0.09, "isotope": "73Ge", "quadrupole_coupling_size_MHz": 3.7, "highest_NQR_line_MHz": 0.617}, "Ge2": {"Vzz_1e21_V_per_m2": 0.53, "asymmetry": 0.14, "isotope": "73Ge", "quadrupole_coupling_size_MHz": 2.5, "highest_NQR_line_MHz": 0.416}, "Ge3": {"Vzz_1e21_V_per_m2": -0.43, "asymmetry": 0.88, "isotope": "73Ge", "quadrupole_coupling_size_MHz": 2.06, "highest_NQR_line_MHz": 0.321}, "Ge4": {"Vzz_1e21_V_per_m2": -0.4, "asymmetry": 0.18, "isotope": "73Ge", "quadrupole_coupling_size_MHz": 1.88, "highest_NQR_line_MHz": 0.313}, "Ge5": {"Vzz_1e21_V_per_m2": -0.41, "asymmetry": 0.1, "isotope": "73Ge", "quadrupole_coupling_size_MHz": 1.95, "highest_NQR_line_MHz": 0.325}, "Ge6": {"Vzz_1e21_V_per_m2": -0.4, "asymmetry": 0.98, "isotope": "73Ge", "quadrupole_coupling_size_MHz": 1.92, "highest_NQR_line_MHz": 0.293}, "Ge7": {"Vzz_1e21_V_per_m2": -0.52, "asymmetry": 0.41, "isotope": "73Ge", "quadrupole_coupling_size_MHz": 2.48, "highest_NQR_line_MHz": 0.408}, "Ge8": {"Vzz_1e21_V_per_m2": -0.75, "asymmetry": 0.06, "isotope": "73Ge", "quadrupole_coupling_size_MHz": 3.57, "highest_NQR_line_MHz": 0.594}}}, "ground_state": {"method": "r²SCAN", "program": "dft", "energy_above_hull_meV_per_atom": 0, "magnetic_order": "none"}, "notes_on_the_results": {"notes": ["By Löwdin's projections in the DFT code, Ir3's d orbitals hold 7.94 electrons, and dxy + dx²−y² − (dxz + dyz)/2 − dz² is 0.00, with z along the axis of Vzz; Ir5's d orbitals hold 7.94 electrons, and dxy + dx²−y² − (dxz + dyz)/2 − dz² is 0.00, with z along the axis of Vzz; Ir6's d orbitals hold 7.94 electrons, and dxy + dx²−y² − (dxz + dyz)/2 − dz² is 0.00, with z along the axis of Vzz. These counts move charge from anions to cations, so they compare only between sites with like neighbours, and to about 0.03 electron. A positive imbalance makes Vzz more positive, but uneven p orbitals, which aren't counted, often outweigh it.", "The gradient at Ir1, Ir2, Ir3, Ir4, Ir5, Ir6, Ir7 and Ir8 is less sure than the known error says.", "Where the asymmetry is near 1, Vzz's sign and axis say little."]}, "run_times": {"this_property": ["r²SCAN single point with electric field gradients (24 atoms, 100 k-points): 1.7 min on 4 vCPUs (Intel Xeon).", "r²SCAN single point (24 atoms, 100 k-points): 50 s on 16 vCPUs (AMD EPYC).", "Together these used 20 vCPU-minutes."]}}